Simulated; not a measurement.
{"series": "Core levels after adsorption of compounds of Ru on bare β-Si₃N₄(0001)", "what_changes": "the ligands", "about": "These values are gathered from the members' own records, and the series may have further members that aren't given here. A pair of members is compared in the methods that have both. The methods disagree on it if two put it in opposite orders, each by more than any stated margin, and it's otherwise too close to tell if one is within that margin. Signs are counted likewise. A percentage is null where the mean size is within the margin. Agreement between methods doesn't show that they're right.", "quantities": [{"quantity": "Ru 3d5/2 binding energy from the clean face's vacuum level, in eV", "methods_and_checks": ["Plane-wave PAW DFT in VASP 6.6.1, as the difference of total energies with and without a core hole, corrected on a surface for the hole's periodic images. Each functional takes the same structure, which r²SCAN+rVV10 in our DFT code relaxed, mostly from a learned potential's proposal. Each element's binding energies are tied to one measured line, so the functionals' agreement on their size shows little, and it's their changes between members that test them. The runs have a frozen core, and on our test molecules r²SCAN's 2p shifts of Al, Si, P and S were on average 6 to 7% larger than all-electron PySCF's, by up to 0.6 eV, and some metals' were off by as large a share or more. A small shift whose initial- and final-state parts nearly cancel can be off by a larger one. A member with unlike atoms of an element gives the sort that its note names. Unless the quantity names an element, that atom can be of another element from one member to the next, as the one that binds comes first. Outside metals each face has its own zero, its vacuum level, so a change of binding energy between faces includes that of their potentials, and spectra wouldn't show it as it stands. Members can differ in their site and coverage, and their own records have the known errors."], "members": [{"member": "RuCp2", "note": "3d5/2 of Ru in RuCp2, bonded to 7 C, and to N and Si of the surface; its own record has a doubt; its sort is unchecked against measurements. Its energy was slow to settle, probably as electrons drifted into a level that the hole pulls down, so every functional's value may include some or all of that transfer.", "HSE06": 286.71, "PBEsol": 286.44}, {"member": "Ru(EtCp)2", "note": "3d5/2 of Ru in Ru(EtCp)2, bonded to 7 C, and to N and Si of the surface; its own record has a doubt; its sort is unchecked against measurements", "r²SCAN": 286.48, "HSE06": 286.54, "PBEsol": 286.31}]}, {"quantity": "shift of the named atom's line from the free molecule's, in eV", "methods_and_checks": ["Plane-wave PAW DFT in VASP 6.6.1, as the difference of total energies with and without a core hole, corrected on a surface for the hole's periodic images. Each functional takes the same structure, which r²SCAN+rVV10 in our DFT code relaxed, mostly from a learned potential's proposal. Each element's binding energies are tied to one measured line, so the functionals' agreement on their size shows little, and it's their changes between members that test them. The runs have a frozen core, and on our test molecules r²SCAN's 2p shifts of Al, Si, P and S were on average 6 to 7% larger than all-electron PySCF's, by up to 0.6 eV, and some metals' were off by as large a share or more. A small shift whose initial- and final-state parts nearly cancel can be off by a larger one. A member with unlike atoms of an element gives the sort that its note names. Unless the quantity names an element, that atom can be of another element from one member to the next, as the one that binds comes first. Outside metals each face has its own zero, its vacuum level, so a change of binding energy between faces includes that of their potentials, and spectra wouldn't show it as it stands. Members can differ in their site and coverage, and their own records have the known errors."], "members": [{"member": "RuCp2", "note": "3d5/2 of Ru in RuCp2, bonded to 7 C, and to N and Si of the surface; counted from free RuCp2's Ru bonded to 10 C; its own record has a doubt; its sort is unchecked against measurements. Its energy was slow to settle, probably as electrons drifted into a level that the hole pulls down, so every functional's value may include some or all of that transfer.", "HSE06": 0.95, "PBEsol": 0.73}, {"member": "Ru(EtCp)2", "note": "3d5/2 of Ru in Ru(EtCp)2, bonded to 7 C, and to N and Si of the surface; counted from free Ru(EtCp)2's Ru bonded to 10 C; its own record has a doubt; its sort is unchecked against measurements", "r²SCAN": 0.99, "HSE06": 1.05, "PBEsol": 0.88}]}, {"quantity": "C 1s binding energy from the clean face's vacuum level, in eV", "methods_and_checks": ["Plane-wave PAW DFT in VASP 6.6.1, as the difference of total energies with and without a core hole, corrected on a surface for the hole's periodic images. Each functional takes the same structure, which r²SCAN+rVV10 in our DFT code relaxed, mostly from a learned potential's proposal. Each element's binding energies are tied to one measured line, so the functionals' agreement on their size shows little, and it's their changes between members that test them. The runs have a frozen core, and on our test molecules r²SCAN's 2p shifts of Al, Si, P and S were on average 6 to 7% larger than all-electron PySCF's, by up to 0.6 eV, and some metals' were off by as large a share or more. A small shift whose initial- and final-state parts nearly cancel can be off by a larger one. A member with unlike atoms of an element gives the sort that its note names. Unless the quantity names an element, that atom can be of another element from one member to the next, as the one that binds comes first. Outside metals each face has its own zero, its vacuum level, so a change of binding energy between faces includes that of their potentials, and spectra wouldn't show it as it stands. Members can differ in their site and coverage, and their own records have the known errors."], "members": [{"member": "RuCp2", "note": "1s of C in RuCp2, bonded to H and 2 C, and to N of the surface; its own record has a doubt; its sort is unchecked against measurements", "r²SCAN": 291.35, "HSE06": 291.44, "PBEsol": 291.41}, {"member": "Ru(EtCp)2", "note": "1s of C in Ru(EtCp)2, bonded to H and 2 C, and to N of the surface; its own record has a doubt; its sort is unchecked against measurements", "r²SCAN": 291.26, "HSE06": 291.35, "PBEsol": 291.32}], "agreement": {"margin": 0.1, "all methods": {"on_each_member's_sign": {"agree": 2, "disagree": 0}, "on_each_pair's_order": {"agree": 0, "disagree": 0, "too_close_to_tell": 1}}, "HSE06 against r²SCAN": {"on_each_member's_sign": {"agree": 2, "disagree": 0}, "on_each_pair's_order": {"agree": 0, "disagree": 0, "too_close_to_tell": 1}, "mean_difference": 0.09, "mean_absolute_difference_as_percent_of_the_mean_size": 0.0, "mean_absolute_difference_in_changes_between_members_as_percent_of_their_mean_size": null}, "PBEsol against r²SCAN": {"on_each_member's_sign": {"agree": 2, "disagree": 0}, "on_each_pair's_order": {"agree": 0, "disagree": 0, "too_close_to_tell": 1}, "mean_difference": 0.06, "mean_absolute_difference_as_percent_of_the_mean_size": 0.0, "mean_absolute_difference_in_changes_between_members_as_percent_of_their_mean_size": null}}}, {"quantity": "shift from the substrate's own line, of a surface atom that the species has changed, in eV", "methods_and_checks": ["Plane-wave PAW DFT in VASP 6.6.1, as the difference of total energies with and without a core hole, corrected on a surface for the hole's periodic images. Each functional takes the same structure, which r²SCAN+rVV10 in our DFT code relaxed, mostly from a learned potential's proposal. Each element's binding energies are tied to one measured line, so the functionals' agreement on their size shows little, and it's their changes between members that test them. The runs have a frozen core, and on our test molecules r²SCAN's 2p shifts of Al, Si, P and S were on average 6 to 7% larger than all-electron PySCF's, by up to 0.6 eV, and some metals' were off by as large a share or more. A small shift whose initial- and final-state parts nearly cancel can be off by a larger one. A member with unlike atoms of an element gives the sort that its note names. Unless the quantity names an element, that atom can be of another element from one member to the next, as the one that binds comes first. Outside metals each face has its own zero, its vacuum level, so a change of binding energy between faces includes that of their potentials, and spectra wouldn't show it as it stands. Members can differ in their site and coverage, and their own records have the known errors."], "members": [{"member": "RuCp2", "note": "2p3/2 of surface Si bonded to 3 N, and to C of the species; its own record has a doubt; its sort is unchecked against measurements", "r²SCAN": -0.77, "HSE06": -0.74, "PBEsol": -0.71}, {"member": "Ru(EtCp)2", "note": "2p3/2 of surface Si bonded to 3 N, and to C of the species; its own record has a doubt; its sort is unchecked against measurements", "r²SCAN": -0.76, "HSE06": -0.73, "PBEsol": -0.7}], "agreement": {"margin": 0.1, "all methods": {"on_each_member's_sign": {"agree": 2, "disagree": 0}, "on_each_pair's_order": {"agree": 0, "disagree": 0, "too_close_to_tell": 1}}, "HSE06 against r²SCAN": {"on_each_member's_sign": {"agree": 2, "disagree": 0}, "on_each_pair's_order": {"agree": 0, "disagree": 0, "too_close_to_tell": 1}, "mean_difference": 0.03, "mean_absolute_difference_as_percent_of_the_mean_size": 3.9, "mean_absolute_difference_in_changes_between_members_as_percent_of_their_mean_size": null}, "PBEsol against r²SCAN": {"on_each_member's_sign": {"agree": 2, "disagree": 0}, "on_each_pair's_order": {"agree": 0, "disagree": 0, "too_close_to_tell": 1}, "mean_difference": 0.06, "mean_absolute_difference_as_percent_of_the_mean_size": 7.8, "mean_absolute_difference_in_changes_between_members_as_percent_of_their_mean_size": null}}}]}